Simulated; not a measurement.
{"formula": "Sc3Cu4Si4", "space_group": "Immm", "property": "plasma frequency and Fermi velocity", "method": {"name": "r²SCAN", "program": "The DFT code and BoltzTraP2 26.3.1", "known_error": "In our tests on 28 metals, its plasma frequencies missed the measured ones by 13% in the median and were mostly too high, most of all in the magnets Fe and FeSn, at 1.7 and 2.6 times the measured."}, "notes": ["BoltzTraP2 interpolated the bands from 1455 irreducible k-points. The sums over the Fermi surface are at 300 K, without spin–orbit coupling. The plasma frequency is Drude's, unscreened. All electrons are taken to have one mean free path λ, which isn't calculated. Correlations that make electrons heavier are left out."], "structure": {"cell": {"a": 3.942, "b": 6.388, "c": 13.025}, "sites": [["Sc", "2a", 0, 0, 0], ["Sc", "4j", 0.5, 0, 0.3734], ["Cu", "8l", 0, 0.306, 0.3282], ["Si", "4h", 0, 0.187, 0.5], ["Si", "4i", 0, 0, 0.2167]], "relaxed_in": "r²SCAN", "starting_structure": "a calculated one from the Materials Project"}, "values": {"plasma_frequency_eV": 3.17, "rms_fermi_velocity_1e5_m_per_s": 5.41, "resistivity_times_mean_free_path_1e-16_ohm_m2": 28.4, "lowest_plasma_frequency_eV": 2.38, "highest_plasma_frequency_eV": 3.79, "resistivity_times_mean_free_path_along_best_axis_1e-16_ohm_m2": 21.7, "resistivity_times_mean_free_path_along_worst_axis_1e-16_ohm_m2": 49.5}, "ground_state": {"method": "r²SCAN", "program": "dft", "energy_above_hull_meV_per_atom": 0, "magnetic_order": "none"}, "notes_on_the_results": {"notes": ["The plasma frequency is 3.79 eV along a, 3.17 along b and 2.38 along c, with a root mean square of 3.17.", "The resistivity times λ is 21.7 × 10⁻¹⁶ Ω m² along a, 25.4 along b and 49.5 along c, with a harmonic mean of 28.4."]}, "run_times": {"this_property": ["r²SCAN single point with band energies, 8 runs (11 atoms, 288 k-points): from 4 s (bands at 77 k-points) to 27 s (bands at 520 k-points) on 16 vCPUs, summing to 1.9 min.", "BoltzTraP2, band interpolation and Boltzmann transport, 4 runs (11 atoms, 4 bands): from 3 s (77 irreducible k-points) to 12 s (1,455 irreducible k-points) on 4 vCPUs (AMD EPYC), summing to 23 s.", "Together these used 32 vCPU-minutes."]}}